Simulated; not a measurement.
{"formula": "C9H11ClN2O", "space_group": "P-1", "property": "orbital make-up of the electronic states", "method": {"name": "r²SCAN+rVV10, with Löwdin's projections of the states", "program": "our DFT code", "known_error": "In our tests on 61 crystals, our DFT code and VASP agreed within 0.05 eV on a centre and 1 point on a share nine times in ten, but another choice of orbitals often changes a share by 10 to 60% of itself, and typically moves a centre by 0.1 eV, or by 0.3 for an early metal's d and 0.7 for a metal's p."}, "notes": ["Our DFT code projects the states on free atoms' orbitals, made orthogonal by Löwdin's method, and our own script averages over energy, so counts and shares are approximate.", "A shell's centre is the mean energy of the middle 80% of its filled states, over all its element's atoms, and its marks are the means around their 10% and 90% points. Its count includes its share of the bonds, so a formally empty shell has one too.", "Energies are from the valence-band top, and states are counted down to −12 eV. A shell may have gaps between its marks, so its centre is a mean and needn't be a level. Weight in a distant band can pull a mark far out, and the centre too.", "The shares of the highest filled and the lowest empty state are means over any states that are degenerate with them. Those within 0.3 eV can differ, since a flatter band nearby can outweigh that state.", "The rest of the states lies in shells that aren't named, such as most elements' outer s, or in no orbital, as between the atoms.", "The remaining notes are on the crystal's structure and ground state.", "In a crystal of molecules, the gap in r²SCAN+rVV10 was typically 35 to 45% narrower than by G₀W₀ in our tests."], "caution": "Some of these results are doubtful; see the notes after them.", "values": {"filled_shells": {"C 2p": {"electrons_per_atom": 2.8, "centre_eV": -5.11, "lower_mark_eV": -9.9, "upper_mark_eV": -1.1}, "H 1s": {"electrons_per_atom": 0.6, "centre_eV": -6.7, "lower_mark_eV": -10.7, "upper_mark_eV": -3.4}, "O 2p": {"electrons_per_atom": 5.0, "centre_eV": -4.42, "lower_mark_eV": -7.8, "upper_mark_eV": -2.0}, "N 2p": {"electrons_per_atom": 3.6, "centre_eV": -6.84, "lower_mark_eV": -11.6, "upper_mark_eV": -2.8}, "Cl 3p": {"electrons_per_atom": 5.7, "centre_eV": -1.37, "lower_mark_eV": -2.0, "upper_mark_eV": -1.2}}, "shares_within_0.3_eV_of_the_valence_band_top_percent": {"C 2p": 90, "N 2p": 8, "Cl 3p": 1, "the rest": 1}, "shares_within_0.3_eV_of_the_conduction_band_bottom_percent": {"C 2p": 74, "N 2p": 21, "H 1s": 1, "the rest": 4}, "shares_of_the_highest_filled_state_percent": {"C 2p": 91, "N 2p": 8, "Cl 3p": 1}, "shares_of_the_lowest_empty_state_percent": {"C 2p": 74, "N 2p": 20, "H 1s": 1, "the rest": 5}}, "structure": {"cell": {"a": 6.96, "b": 8.782, "c": 8.856, "alpha": 108.49, "beta": 102.97, "gamma": 106.05}, "sites": [["C", "2i", -0.0126, 0.1791, 0.199], ["C", "2i", -0.0031, 0.2206, 0.061], ["C", "2i", 0.0901, 0.3062, 0.3626], ["C", "2i", 0.1076, 0.3902, 0.087], ["C", "2i", 0.2001, 0.4774, 0.389], ["C", "2i", 0.2067, 0.5192, 0.2497], ["C", "2i", 0.3116, 0.6105, 0.5593], ["C", "2i", 0.4765, 0.7448, 0.8379], ["C", "2i", 0.4849, 0.8675, 0.7738], ["H", "2i", 0.079, 0.8789, 0.067], ["H", "2i", 0.0991, 0.9525, 0.8193], ["H", "2i", 0.0849, 0.2723, 0.4696], ["H", "2i", 0.0755, 0.8754, 0.351], ["H", "2i", 0.1208, 0.4209, -0.0201], ["H", "2i", 0.2484, 0.0394, 0.4981], ["H", "2i", 0.2963, 0.65, 0.2682], ["H", "2i", 0.341, 0.4685, 0.7112], ["H", "2i", 0.3413, 0.8397, 0.5204], ["H", "2i", 0.4482, -0.0067, 0.1661], ["H", "2i", 0.4599, 0.2454, 0.0349], ["O", "2i", 0.2302, 0.9348, 0.4034], ["N", "2i", 0.368, 0.587, 0.703], ["N", "2i", 0.3836, 0.7818, 0.6021], ["Cl", "2i", 0.2779, 0.2289, 0.7374]], "relaxed_in": "r²SCAN+rVV10", "starting_structure": "a measured one from the Crystallography Open Database"}, "ground_state": {"method": "r²SCAN+rVV10", "program": "our DFT code", "energy_above_hull_meV_per_atom": 156, "magnetic_order": "none"}, "notes_on_the_results": {"notes": ["What a shell has below the lowest energy that is counted, as in the 2s bands of N, O and F, is left out, so its count can be short. That limit may run through a band here, so the marks and centres of H 1s and N 2p may depend on it.", "The remaining notes are on the crystal's structure and ground state.", "Its volume ends 7% smaller than in the measured structure from which it began. The calculation leaves out thermal and zero-point expansion."]}, "run_times": {"this_property": ["Our DFT code, r²SCAN+rVV10 single point with density of states (48 atoms, 4×4×4 k-mesh, 441-point k-mesh for the density of states): 87 s on 16 vCPUs (AMD EPYC)."]}}